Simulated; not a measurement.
{"formula": "Rb3BiSe3", "space_group": "P2_13", "property": "band gap", "method": {"name": "HSE06, without phonons or spin–orbit coupling, but for the values that name the coupling", "program": "dft", "known_error": "In our tests on 56 compounds of Tl, Pb or Bi, HSE06 without spin–orbit coupling missed the measured gap by 0.5 eV on average, and was usually too wide."}, "notes": ["HSE06's band edges were sought on its k-mesh, at points where the ground state's bands lie at or near their edges, and where its own levels pointed to a narrower gap. So a place that symmetry doesn't fix is usually taken from those bands, and is only rough.", "The change that spin–orbit coupling makes to the gap is from HSE06 made self-consistent with it.", "HSE06's band edges weren't searched for again with the coupling, so its gap with that may really be narrower.", "In our tests on 16 gaps under 4 eV, HSE06 with the coupling was 0.2 eV narrower than measured on average, and it can be 1 eV narrower in an ionic crystal.", "Coordinates of k are in the reciprocal axes of the conventional cell."], "caution": "The crystal's structure or ground state is in some doubt; see the notes after the results.", "structure": {"cell": {"a": 10.08}, "sites": [["Rb", "4a", 0.07, 0.07, 0.07], ["Rb", "4a", 0.3141, 0.3141, 0.3141], ["Rb", "4a", 0.8239, 0.8239, 0.8239], ["Bi", "4a", 0.5343, 0.5343, 0.5343], ["Se", "12b", 0.0015, 0.2177, 0.3893]], "relaxed_in": "r²SCAN+rVV10", "starting_structure": "a calculated one from the Materials Project"}, "values": {"band_gap_eV": 2.89, "gap_type": "direct", "valence_top_at": "near k = (0.35, 0, 0)", "conduction_bottom_at": "near k = (0.35, 0, 0)", "least_direct_gap_eV": 2.89, "band_gap_with_spin_orbit_eV": 2.54, "least_direct_gap_with_spin_orbit_eV": 2.54}, "ground_state": {"method": "r²SCAN+rVV10", "program": "dft", "energy_above_hull_meV_per_atom": 0, "band_gap_eV": 2.4, "band_gap_with_spin_orbit_eV": 2.07, "magnetic_order": "none"}, "notes_on_the_results": {"notes": ["The remaining notes are on the crystal's structure and ground state.", "The ground state's band edges weren't searched for again with spin–orbit coupling, so its gap with that may be too wide."]}, "run_times": {"this_property": ["HSE06 single point with band energies (28 atoms, 2×2×2 k-mesh, bands at 3 k-points): 43 s on 32 vCPUs (AMD EPYC).", "HSE06 single point with band energies (28 atoms, 4 k-points, bands at 5 k-points): 54 s on 16 vCPUs (AMD EPYC).", "HSE06+SOC single point with band energies (28 atoms, 4 k-points, bands at 5 k-points): 7.4 min on 32 vCPUs (AMD EPYC).", "Together these used 4.6 vCPU-hours."]}}